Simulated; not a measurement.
{"molecule": "CoI3", "what": "How cobalt triiodide ionises, takes up an electron and breaks into ions, in the gas", "formula": "CoI3", "about": "Each species is calculated as one molecule in vacuum, in its lowest form found. Molecules are chosen to fill series, and some have never been made.", "series": ["The ions of MI3, in the gas", "The ions of CoX3, in the gas", "The ions of CoIₙ, in the gas", "Ions by the loss of I from MI3, in the gas", "Ions by the loss of X from CoX3, in the gas", "Ions by the loss of I from CoIₙ, in the gas"], "method": {"program": "PySCF 2.15.1, with density fitting. Our own code converges most of its orbitals, by direct minimisation, moves the atoms, and does some of its sums in a faster order.", "structures": "Relaxed in ωB97X-D3(BJ) and def2-TZVP (def2-SVP on C and H past 12 atoms), with core potentials beyond Kr, and with diffuse s and p functions for an anion. Differences of its forces gave the harmonic vibrations. Hirshfeld's charges and spins rest on spherical, spin-restricted Hartree–Fock atoms in their ground configurations, with fractional fillings.", "search": "A neutral's shapes, conformers and spins were searched with the learned potential OrbMol-v2, and then with DFT. Each ion was relaxed in its likely spins, first in def2-SVP, from the neutral's structure, from forms that the potential proposed and, with up to 8 atoms, from stretched and bent ones. It's the lowest form that any start reached, even if its bonds changed. Other isomers weren't searched for, and may lie lower.", "energies": "Differences of single points on those structures, with all electrons and scalar relativity (X2C), in x2c-TZVPPall with diffuse s, p and d functions (on H, x2c-TZVPall with a diffuse s). Each electronic state is the lowest found in ωB97X-D3(BJ), and the other methods start from it. Open shells are unrestricted, and so is a singlet where that was found to lower it. The main method is ωB97M-V, whose VV10 term is added after convergence, and B2GP-PLYP is a double hybrid. Each species has the spin that is lowest in ωB97M-V, unless all three other functionals put another lower. PBE0, and r²SCAN more so, tend to spread a hole or an extra electron too widely, which makes such ions too stable. An anion counts only if it holds its electron, in ωB97M-V and at its own structure, since the energy of one that doesn't depends on the basis.", "CCSD(T)": "On BHandHLYP's determinant of the same state, in x2c-QZVPPall with diffuse s to f functions (on H, x2c-TZVPPall with diffuse s and p). The empty orbitals are cut to the natural ones with fillings over about 10⁻⁴, and MP2 adds the rest. The valence is correlated, with the outer core of groups 1 to 12 and the filled d shell of groups 13 and 14. It isn't extrapolated to a complete basis.", "shared_terms": "Every method's value includes the same spin–orbit shift, from two-component X2C with Boettger's screening, in a split-valence basis, with 30% exact and 70% non-collinear Slater exchange, whose spin part is scaled where a transition metal's spin would otherwise change. In tests that scaling itself lowered a state by up to 0.14 eV (2% of an ionisation energy), and which states had it isn't recorded. The shift can also miss much of a degenerate level's lowering, which matters most in small radicals of heavy metals. Adiabatic values and thresholds are for 0 K, with the same unscaled zero-point energies. Vertical ones have none. An affinity is positive where the anion lies below the neutral.", "neutrals_whose_search_was_refined_in_PBE0-D3(BJ)_in_dft": ["CoI3", "CoI2"]}, "checks_against_measurements": ["On 24 measured vertical ionisation energies of transition metals' compounds (d⁰ and d¹⁰ halides and oxides, metallocenes and two carbonyls), ωB97M-V is off by a mean of 0.22 eV (2.3%), which passes the limit of 5% that was set beforehand, as do its trends. It had no case like this one, so this counts as unchecked.", "On 23 measured adiabatic ionisation energies of transition metals' compounds (small oxides, carbonyls, Cp compounds and three monofluorides), ωB97M-V is off by a mean of 0.22 eV (2.9%), which passes the limit of 5% that was set beforehand, as do its trends. It had no case like this one, so this counts as unchecked.", "On 36 measured adiabatic electron affinities of transition metals' compounds (mostly oxides and carbonyls, with only two halides), ωB97M-V is off by a mean of 0.20 eV (9.8%), which passes the limit of 12% that was set beforehand, as do its trends. It had no case like this one, so this counts as unchecked.", "On 14 measured vertical detachment energies (two thirds of them of metal halides' closed-shell anions), ωB97M-V is off by a mean of 0.13 eV (2.7%), but that is too few to judge. It gave no value for 1 more. Its mean signed error is -2.0%, and its largest is 0.22 eV. Its differences between related molecules are 17% off, and 5 of the 5 that are clearly not zero have the right sign. The other methods' mean errors are PBE0-D3(BJ) 11.1% on 14, r²SCAN-D4 15.0% on 14, B2GP-PLYP-D3(BJ) 5.4% on 14, CCSD(T) 1.2% on 14.", "On 16 measured thresholds of dissociative ionisation (of halomethanes, three hydrides and three carbonyls), ωB97M-V is off by a mean of 0.25 eV (2.1%), which passes the limit of 3% that was set beforehand, as do its trends. It had no case like this one, so this counts as unchecked.", "Vertical affinities and the other thresholds have no check of their own."], "check_of_the_search": "120 of these molecules, of up to 25 atoms, were drawn at random and calculated again from other starts, with twice the search. Of 63 main-group ones, 59 kept their ionisation energies and adiabatic affinity within 0.05 eV (about 0.5% of an ionisation energy), and in 1 a value changed by over 0.2 eV or only one search found the ion. Of 57 with a transition metal, 54 kept their ionisation energies and adiabatic affinity within 0.05 eV (about 0.5% of an ionisation energy), and in none a value changed by over 0.2 eV or only one search found the ion.", "check_in_a_second_code": "Psi4 1.11 repeated ωB97M-V's single points for 56 small molecules drawn at random, from its own first guess and with no search for the electronic state. Of 99 adiabatic ionisation energies and affinities, 88 agree within 0.02 eV (about 0.2% of an ionisation energy, or 1% of an affinity), and 9 differ by over 0.1 eV. In 8 of those Psi4's total energies are the higher, as they would be if it stopped in a higher state. The median difference is 0.3 meV. ", "doubts": ["ωB97X-D3(BJ)'s bonds from iodine to heavy atoms are often 1 to 2% shorter than PBE0-D3(BJ)'s, and probably too short and stiff. We estimate that this lowers every method's vertical affinity and detachment energy by about 0.05 eV for each iodine, and by up to 0.3 eV (10 to 17%) in SnI4.", "Some of these results are doubtful; see the notes after them."], "ionisation": {"vertical_ionisation_energy": {"eV": {"ωB97M-V": 8.88, "PBE0-D3(BJ)": 8.87, "r²SCAN-D4": 8.87, "B2GP-PLYP-D3(BJ)": 8.73, "CCSD(T)": 8.95}, "agreement": "They agree on its sign, and span 0.22 eV (2% of ωB97M-V's).", "of_which_eV": {"spin–orbit": -0.19}}, "adiabatic_ionisation_energy": {"the_ion_is": "rearranged", "eV": {"ωB97M-V": 8.35, "PBE0-D3(BJ)": 8.63, "r²SCAN-D4": 9.2, "B2GP-PLYP-D3(BJ)": 8.8, "CCSD(T)": 8.64}, "agreement": "They agree on its sign, and span 0.85 eV (10% of ωB97M-V's).", "of_which_eV": {"zero-point": -0.01, "spin–orbit": 0.0}}, "the_ion's_relaxation_from_the_neutral's_structure_in_ωB97M-V_eV": -0.71, "the_orbital_that_is_emptied_in_ωB97M-V": {"percent_on": {"I 5p": 100}, "rms_radius_Å": 2.8, "without_that_electron_it_is_a": "sextet"}, "notes": ["CoI3⁺ has 1 new I–I contact at a bonding distance (2.65 Å).", "A spectrum is unlikely to show the adiabatic value, since that form is so unlike the neutral, and a barrier may lie between them.", "In the search's def2-SVP, the lowest form with the neutral's bonds is a doublet 0.4 eV higher, which may not be a minimum."]}, "attachment": {"vertical_electron_affinity": {"eV": {"ωB97M-V": 4.35, "PBE0-D3(BJ)": 3.97, "r²SCAN-D4": 3.49, "B2GP-PLYP-D3(BJ)": 3.78, "CCSD(T)": 3.99}, "agreement": "They agree on its sign, and span 0.86 eV (20% of ωB97M-V's).", "of_which_eV": {"spin–orbit": -0.07}}, "adiabatic_electron_affinity": {"eV": {"ωB97M-V": 4.67, "PBE0-D3(BJ)": 4.25, "r²SCAN-D4": 3.7, "B2GP-PLYP-D3(BJ)": 4.15, "CCSD(T)": 4.26}, "agreement": "They agree on its sign, and span 0.97 eV (21% of ωB97M-V's).", "of_which_eV": {"zero-point": 0.01, "spin–orbit": -0.07}}, "anion's_vertical_detachment_energy": {"eV": {"ωB97M-V": 4.82, "PBE0-D3(BJ)": 4.36, "r²SCAN-D4": 3.81, "B2GP-PLYP-D3(BJ)": 4.26, "CCSD(T)": 4.4}, "agreement": "They agree on its sign, and span 1.01 eV (21% of ωB97M-V's).", "of_which_eV": {"spin–orbit": -0.12}}, "the_ion's_relaxation_from_the_neutral's_structure_in_ωB97M-V_eV": -0.32, "the_extra_electron's_orbital_in_the_relaxed_anion_in_ωB97M-V": {"percent_on": {"Co 3d": 88, "I 5p": 12}, "rms_radius_Å": 1.2, "without_that_electron_it_is_a": "quintet"}}, "breaking": {"a_threshold_is": "The least energy that an electron has to bring, for two parts at rest in their lowest forms. An ion can appear later than that, since no barrier or rate of breaking is calculated, and attachment happens only at the molecule's resonances, which aren't calculated either. A negative threshold means that the step gives out energy. To break a bond into neutrals or an ion pair, an electron usually has to excite the molecule first, which can take several eV more than the energy given. Only the breaks that are listed were calculated, and another, such as one within a ligand or the loss of H2 or HX, may need less.", "breaks": [{"parts": [{"species": "CoI2", "name": "cobalt diiodide", "spins": {"CoI2": "quartet", "CoI2⁺": "quintet", "CoI2⁻": "triplet"}, "in_ωB97M-V_eV": {"adiabatic ionisation energy": 9.69, "adiabatic electron affinity": 2.92}}, {"species": "I", "name": "iodine atom", "spins": {"I": "doublet", "I⁺": "triplet", "I⁻": "singlet"}, "in_ωB97M-V_eV": {"adiabatic ionisation energy": 10.32, "adiabatic electron affinity": 2.92}}], "thresholds": [{"bond dissociation energy at 0 K": "CoI3 → CoI2 + I", "eV": {"ωB97M-V": 0.5, "PBE0-D3(BJ)": 1.01, "r²SCAN-D4": 1.58, "B2GP-PLYP-D3(BJ)": 1.05, "CCSD(T)": 0.92}, "agreement": "They agree on its sign, and span 1.08 eV (216% of ωB97M-V's).", "of_which_eV": {"zero-point": -0.02, "spin–orbit": -0.23}}, {"dissociative ionisation": "e⁻ + CoI3 → CoI2⁺ + I + 2 e⁻", "eV": {"ωB97M-V": 10.19, "PBE0-D3(BJ)": 10.27, "r²SCAN-D4": 10.41, "B2GP-PLYP-D3(BJ)": 10.05, "CCSD(T)": 10.36}, "agreement": "They agree on its sign, and span 0.36 eV (4% of ωB97M-V's).", "of_which_eV": {"zero-point": -0.03, "spin–orbit": -0.39}, "dissociation_energy_of_CoI3⁺_into_these_in_ωB97M-V_eV": 1.84}, {"dissociative ionisation": "e⁻ + CoI3 → CoI2 + I⁺ + 2 e⁻", "eV": {"ωB97M-V": 10.83, "PBE0-D3(BJ)": 11.38, "r²SCAN-D4": 11.96, "B2GP-PLYP-D3(BJ)": 11.31, "CCSD(T)": 11.18}, "agreement": "They agree on its sign, and span 1.13 eV (10% of ωB97M-V's).", "of_which_eV": {"zero-point": -0.02, "spin–orbit": -0.44}, "dissociation_energy_of_CoI3⁺_into_these_in_ωB97M-V_eV": 2.48}, {"dissociative attachment": "e⁻ + CoI3 → CoI2⁻ + I", "eV": {"ωB97M-V": -2.42, "PBE0-D3(BJ)": -1.72, "r²SCAN-D4": -1.17, "B2GP-PLYP-D3(BJ)": -2.09, "CCSD(T)": -1.88}, "agreement": "They agree on its sign, and span 1.25 eV (52% of ωB97M-V's).", "of_which_eV": {"zero-point": -0.02, "spin–orbit": -0.22}, "dissociation_energy_of_CoI3⁻_into_these_in_ωB97M-V_eV": 2.25}, {"dissociative attachment": "e⁻ + CoI3 → CoI2 + I⁻", "eV": {"ωB97M-V": -2.42, "PBE0-D3(BJ)": -1.95, "r²SCAN-D4": -1.42, "B2GP-PLYP-D3(BJ)": -1.87, "CCSD(T)": -2.02}, "agreement": "They agree on its sign, and span 1.00 eV (41% of ωB97M-V's).", "of_which_eV": {"zero-point": -0.02, "spin–orbit": 0.08}, "dissociation_energy_of_CoI3⁻_into_these_in_ωB97M-V_eV": 2.25}, {"ion pair": "e⁻ + CoI3 → CoI2⁺ + I⁻ + e⁻", "eV": {"ωB97M-V": 7.27, "PBE0-D3(BJ)": 7.3, "r²SCAN-D4": 7.41, "B2GP-PLYP-D3(BJ)": 7.14, "CCSD(T)": 7.43}, "agreement": "They agree on its sign, and span 0.29 eV (4% of ωB97M-V's).", "of_which_eV": {"zero-point": -0.03, "spin–orbit": -0.08}}]}], "notes": ["In ωB97M-V the lowest dissociative ionisation here is e⁻ + CoI3 → CoI2⁺ + I + 2 e⁻, at 10.19 eV. It's the lowest in the other methods too.", "In ωB97M-V the lowest dissociative attachment here is e⁻ + CoI3 → CoI2 + I⁻, at -2.42 eV. Another is lower in B2GP-PLYP-D3(BJ)."]}, "structures": [{"species": "CoI3", "spin": "quintet", "⟨S²⟩_in_ωB97M-V": 6.02, "spins_relaxed": ["triplet", "quintet"], "in_ωB97X-D3(BJ)": {"parts": [{"part": "Co", "count": 1, "Hirshfeld_charge_e": 0.2, "Hirshfeld_spin": 2.73}, {"part": "I", "count": 3, "distances_Å": {"Co–I": 2.405}, "Hirshfeld_charge_e": -0.07, "Hirshfeld_spin": 0.42}], "angles_degrees": {"I–Co–I": [120]}, "zero_point_energy_eV": 0.059, "harmonic_wavenumbers_cm⁻¹": "49 50 63 164 311 312", "atoms_Å": "Co 0.000 0.000 0.000; I -0.513 -0.142 -2.345; I 1.716 1.501 0.764; I -1.212 -1.348 1.580"}}, {"species": "CoI3⁺", "spin": "quartet", "⟨S²⟩_in_ωB97M-V": 3.77, "spins_relaxed": ["doublet", "quartet", "sextet"], "starts_relaxed": {"by the learned potential": 40, "by DFT": 22}, "in_ωB97X-D3(BJ)": {"parts": [{"part": "Co", "count": 1, "Hirshfeld_charge_e": 0.28, "Hirshfeld_spin": 2.52}, {"part": "I", "count": 1, "distances_Å": {"Co–I": 2.344}, "Hirshfeld_charge_e": 0.05, "Hirshfeld_spin": 0.34}, {"part": "I", "count": 2, "distances_Å": {"Co–I": 2.662}, "Hirshfeld_charge_e": 0.34, "Hirshfeld_spin": 0.07}], "angles_degrees": {"I–Co–I": [60, 150]}, "zero_point_energy_eV": 0.053, "harmonic_wavenumbers_cm⁻¹": "22 28 110 112 242 348", "atoms_Å": "Co 0.000 0.000 0.000; I -0.498 -0.164 -2.285; I 1.387 1.113 1.980; I -0.453 -0.720 2.521"}}, {"species": "CoI3⁻", "spin": "quartet", "⟨S²⟩_in_ωB97M-V": 3.76, "spins_relaxed": ["doublet", "quartet"], "starts_relaxed": {"by the learned potential": 26, "by DFT": 8}, "in_ωB97X-D3(BJ)": {"parts": [{"part": "Co", "count": 1, "Hirshfeld_charge_e": 0.16, "Hirshfeld_spin": 2.65}, {"part": "I", "count": 3, "distances_Å": {"Co–I": 2.531}, "Hirshfeld_charge_e": -0.39, "Hirshfeld_spin": 0.12}], "angles_degrees": {"I–Co–I": [120]}, "zero_point_energy_eV": 0.051, "harmonic_wavenumbers_cm⁻¹": "41 42 80 139 263 263", "atoms_Å": "Co 0.000 0.000 0.000; I -1.038 0.420 -2.270; I 1.915 1.454 0.789; I -1.159 -1.538 1.642"}}], "notes_on_the_results": {"doubts": ["ωB97M-V is 0.53 eV from CCSD(T) for e⁻ + CoI3 → CoI2⁻ + I (and over 0.35 eV for the vertical electron affinity, the adiabatic electron affinity, the anion's vertical detachment energy and 3 more thresholds), so the main value is unsure.", "CCSD(T) is unsure, since its triples move it by 0.72 eV for e⁻ + CoI3 → CoI2 + I⁺ + 2 e⁻ (and over 0.6 eV for 2 more thresholds).", "The spin–orbit shift, which is only rough for a transition metal's ions, is 0.44 eV for e⁻ + CoI3 → CoI2 + I⁺ + 2 e⁻ (and over 0.3 eV for 1 more threshold).", "The methods disagree on the spin of CoI2⁺: the triplet is lower in ωB97M-V, by up to 0.15 eV. The relaxed CoI2⁺ is taken as the quintet in every method.", "The lowest state of CoI3⁻ at the neutral's structure differs from the neutral's by more than one electron's orbital, so a spectrum's first strong band may be another's.", "The lowest state of CoI3 at the anion's structure differs from the anion's by more than one electron's orbital, so a spectrum's first strong band may be another's.", "In r²SCAN-D4 the adiabatic ionisation energy is above the vertical one, by up to 0.15 eV in electronic energy, which a method's own lowest structures and states couldn't give. These are single points on ωB97X-D3(BJ)'s, so at least one of the two values is poor there."]}, "run_times": ["ωB97X-D3(BJ) relaxations of a neutral species, with its vibrations, and its single points in four functionals and with spin–orbit coupling, and its ions at that structure, its Hartree–Fock orbitals and its dipole in small fields, in PySCF (4 atoms): 1,084 s on 8 vCPUs (AMD EPYC).", "CCSD(T) in a quadruple-zeta basis, in PySCF, 6 runs (4 atoms): 801 to 1,799 s each on 16 vCPUs (AMD EPYC).", "search over the ions' shapes, conformers and spins, with the learned potential OrbMol-v2, 2 runs (3 to 4 atoms): 22 to 26 s each on 4 vCPUs (AMD EPYC).", "ωB97X-D3(BJ) relaxations of a cation, with its vibrations, and its single points in four functionals and with spin–orbit coupling, in PySCF (4 atoms): 2,725 s on 8 vCPUs (AMD EPYC).", "ωB97X-D3(BJ) relaxations of an anion, with its vibrations, and its single points in four functionals and with spin–orbit coupling, in PySCF (4 atoms): 1,739 s on 8 vCPUs (AMD EPYC).", "ωB97X-D3(BJ) relaxations of a neutral species, with its vibrations, and its single points in four functionals and with spin–orbit coupling, and its ions at that structure, its Hartree–Fock orbitals and its dipole in small fields, in PySCF, 2 runs (1 to 3 atoms): 43 to 819 s each on 4 vCPUs (AMD EPYC).", "CCSD(T) in a quadruple-zeta basis, in PySCF, 6 runs (3 atoms): 314 to 690 s each on 8 vCPUs (AMD EPYC).", "ωB97X-D3(BJ) relaxations of a cation, with its vibrations, and its single points in four functionals and with spin–orbit coupling, in PySCF, 2 runs (1 to 3 atoms): 61 to 1,326 s each on 4 vCPUs (AMD EPYC).", "ωB97X-D3(BJ) relaxations of an anion, with its vibrations, and its single points in four functionals and with spin–orbit coupling, in PySCF, 2 runs (1 to 3 atoms): 39 to 855 s each on 4 vCPUs (AMD EPYC).", "CCSD(T) in a quadruple-zeta basis, in PySCF, 3 runs (1 atoms): 11 to 45 s each on 4 vCPUs (AMD EPYC)."]}